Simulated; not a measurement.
{"formula": "Sr2AgSb", "space_group": "Amm2", "property": "relaxed structure and formation energy", "method": {"name": "r²SCAN+rVV10", "program": "dft"}, "notes": ["A learned potential took the relaxation's first steps, and DFT finished it. No distortion of lower symmetry was looked for, except any that an order of spins or orbitals brings, so the crystal may be unstable against one.", "The values with spin–orbit coupling rest on a further run, with no atom moved. All the others leave it out.", "The hull is built from a list of measured and predicted phases of these elements, in the same method. Most of those were relaxed by a learned potential and then loosely by DFT, which in a few left the potential's cell as it was.", "In our tests the cohesive energies of 22 transition metals missed by 0.4 eV per atom on average, and a compound carries its elements' errors in proportion.", "A label such as Sr1 counts that element's sites, in the structure's order.", "The formation energy is relative to fcc Sr (ferromagnetic in r²SCAN+rVV10, unlike the real metal; the moments lower that metal by about 8 meV per Sr atom), fcc Ag and rhombohedral Sb."], "caution": "Some of these results are doubtful; see the notes after them.", "values": {"formation_energy_eV_per_atom": -0.786, "energy_above_hull_meV_per_atom": 101, "cohesive_energy_eV_per_atom": 3.25, "band_gap_eV": 0.0, "states_at_fermi_level_per_eV_per_atom": 0.13, "unenhanced_sommerfeld_coefficient_mJ_per_K2_per_mol_of_atoms": 0.3, "density_g_per_cm3": 5.19, "volume_Å3_per_atom": 32.39, "magnetic_order": "none", "formation_energy_with_spin_orbit_eV_per_atom": -0.786, "band_gap_with_spin_orbit_eV": 0.0, "states_at_fermi_level_with_spin_orbit_per_eV_per_atom": 0.13, "dimensions_of_bonding": 3, "is_polar": true, "nearest_neighbours_Å": {"Ag–Sb": 3.01, "Sr–Ag": 3.36, "Sr–Sb": 3.36}, "neighbours": {"Sr1": "4 Sb at 3.36 Å, 3 Ag (1 at 3.44 and 2 at 3.45 Å) and 6 Sr (2 at 4.11 and 4 at 4.23 Å)", "Sr2": "4 Ag at 3.36 Å, 3 Sb (1 at 3.43 and 2 at 3.46 Å) and 6 Sr (2 at 4.11 and 4 at 4.23 Å)", "Ag": "2 Sb at 3.01 Å (104° apart) and 7 Sr (4 at 3.36, 1 at 3.44 and 2 at 3.45 Å)", "Sb": "2 Ag at 3.01 Å (104° apart) and 7 Sr (4 at 3.36, 1 at 3.43 and 2 at 3.46 Å)"}, "lowest_mixture_of_other_formulas": [{"formula": "Sr5Sb3", "space_group": "P6_3/mcm", "share_of_atoms": 0.667, "formation_energy_eV_per_atom": -1.224, "structure_is_from": "the Materials Project"}, {"formula": "SrAg5", "space_group": "P6/mmm", "share_of_atoms": 0.167, "formation_energy_eV_per_atom": -0.161, "structure_is_from": "the Materials Project"}, {"formula": "SrAg2", "space_group": "Imma", "share_of_atoms": 0.167, "formation_energy_eV_per_atom": -0.263, "structure_is_from": "the Materials Project"}], "energy_above_that_mixture_meV_per_atom": 101}, "structure": {"cell": {"a": 4.74, "b": 4.523, "c": 12.088}, "sites": [["Sr", "2a", 0, 0, 0], ["Sr", "2b", 0.5, 0, 0.2782], ["Ag", "2a", 0, 0, 0.7156], ["Sb", "2b", 0.5, 0, 0.5621]], "relaxed_in": "r²SCAN+rVV10", "before_relaxation": {"source": "a calculated one from the Alexandria database", "space_group": "Amm2", "cell": {"a": 4.802, "b": 4.574, "c": 12.178}, "sites": [["Sr", "2a", 0, 0, 0], ["Sr", "2b", 0.5, 0, 0.2778], ["Ag", "2a", 0, 0, 0.7156], ["Sb", "2b", 0.5, 0, 0.561]]}}, "notes_on_the_results": {"notes": ["The states at the Fermi level are averaged over about 0.1 eV. Its bands overlap so little that this average may be what gives it most of them, so they and the Sommerfeld coefficient are only rough.", "Another structure of this formula, one built by analogy with a form of Sr₂AuSb, in space group Fm-3m, lies 16 meV per atom below the crystal. That structure has a formation energy of −0.802 eV per atom and 30.7 Å³ per atom, and is listed with 4 atoms in its primitive cell. On its own mesh of k-points, that structure's gap is 0.4 eV in r²SCAN+rVV10 (a full calculation, which looks between those k-points, may find it up to 1 eV narrower, or closed).", "No moments survive from a start with parallel spins.", "Any gap is under 0.05 eV, as the valence and conduction bands touch or nearly do.", "With spin–orbit coupling it has no gap, as the valence and conduction bands overlap by at least 0.04 eV. Without it there is none, as they touch.", "Its bands, in r²SCAN+rVV10, touch or overlap only slightly, and that functional can close a real gap."], "on_the_method": {"known_error": "On compounds with a large volume per atom in our tests, it missed measured formation enthalpies by 0.06 eV per atom and volumes by 1.7% on average. Its competing phases and elements may have used any of our builds. Put on one zero, their energies agreed within 0.13 meV per atom in nine of ten, but about one magnetic run in fifty ended in another state."}}, "run_times": {"relaxation_and_ground_state": ["The learned potential PET-MAD, first guess at the structure, which DFT may not use (4 atoms): 15 s on 4 vCPUs (AMD EPYC).", "r²SCAN+rVV10 single point, 3 runs (4 atoms): from 6 s (270 k-points, light settings) to 11 s (270 k-points, spin-polarised, light settings) on 4 vCPUs, summing to 26 s.", "r²SCAN+rVV10 relaxation (4 atoms, 270 k-points, 4 steps): 12 s on 4 vCPUs (AMD EPYC).", "r²SCAN+rVV10 relaxation (4 atoms, 1,600 k-points, 4 steps): 15 s on 16 vCPUs (AMD EPYC).", "r²SCAN+rVV10 single point with band energies, 2 runs (4 atoms, 420 k-points): 8 s (bands at 268 k-points) and 25 s (bands at 986 k-points) on 16 vCPUs.", "r²SCAN+rVV10 single point with band energies, 2 runs (4 atoms, 420 k-points): 7 s (bands at 15 k-points) and 10 s (bands at 41 k-points) on 4 vCPUs (AMD EPYC).", "r²SCAN+rVV10 single point with density of states (4 atoms, 1,296 k-points): 18 s on 16 vCPUs (AMD EPYC).", "r²SCAN+rVV10+SOC single point with density of states (4 atoms, 1,296 k-points): 26 s on 16 vCPUs (AMD EPYC).", "r²SCAN+rVV10+SOC single point with band energies (4 atoms, 1,296 k-points, bands at 14 k-points): 26 s on 16 vCPUs (AMD EPYC).", "Together these used 36 vCPU-minutes."]}}